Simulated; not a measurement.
{"formula": "Ba13Sn8Si6As22", "space_group": "I-42m", "property": "point defect", "of": {"defect": "C on As's site", "site": ["As", "8g", 0.1868, 0, 0.5]}, "method": {"name": "DD-RSH-CAM supercell at one k-point, with the atoms held where r²SCAN+rVV10 left them after a search in PBEsol, and corrected for its size", "program": "VASP 6.6.1, with our DFT code for the band gap and the permittivities, and pydefect 0.10.1 for the correction", "known_error": "Four deep acceptors' levels were 0.4 to 1.2 eV deeper than measured."}, "notes": ["Charges from +1 to −1 were calculated, in a supercell of 49 atoms whose images lie 12.3 Å apart. There, at one mean-value k-point, away from Γ, VASP relaxed 13 defect structures with PBEsol, and then, with r²SCAN+rVV10, the best at each charge that the defect held. A relaxation stops, often at its first step in the second functional, once it is predicted to gain under 4 meV more in the first or 8 meV in the second, and that gain is counted. One that runs out of steps may have up to 50 meV left. The size correction (after Kumagai and Oba) uses a static permittivity taken as 20 to 23 by axis. In our DFT code's perturbation theory with r²SCAN a polar vibration is too near zero in frequency to fix the permittivity, and that vibration is taken as real and very soft. Of three sites it is on the one that is lowest at a charge of −1, by 0.02 and 1.74 eV in PBEsol. Its other charges were started only there, and on another site its levels may differ. Of the five sites that As has, only three were calculated.", "Only the nearest neighbours are listed, so longer bonds may be left out."], "caution": "The crystal's structure or ground state is in some doubt; see the notes after the results.", "values": {"host_band_gap_eV": 1.18, "stable_charges": [0, -1], "further_charges_may_be_stable": true, "transition_levels": [{"charges": "0/-1", "above_valence_band_eV": 0.23, "below_conduction_band_eV": 0.95}]}, "structure": {"cell": {"a": 14.488, "c": 13.624}, "sites": [["Ba", "2a", 0, 0, 0], ["Ba", "8i", 0.1675, 0.1675, 0.326], ["Ba", "16j", 0.1255, 0.367, 0.5844], ["Sn", "16j", 0.0497, 0.2279, 0.8334], ["Si", "4d", 0, 0.5, 0.25], ["Si", "8i", 0.0846, 0.0846, 0.5994], ["As", "4e", 0, 0, 0.2844], ["As", "8g", 0.1868, 0, 0.5], ["As", "8i", 0.1695, 0.1695, 0.9738], ["As", "8i", 0.1791, 0.1791, 0.6981], ["As", "16j", 0.0922, 0.3982, 0.3444]], "relaxed_in": "r²SCAN+rVV10", "starting_structure": "a measured one from the Crystallography Open Database"}, "ground_state": {"method": "r²SCAN+rVV10", "program": "our DFT code", "energy_above_hull_meV_per_atom": 0, "magnetic_order": "none"}, "notes_on_the_results": {"notes": ["VASP then ran DD-RSH-CAM on two of the defect's structures and on the perfect cell, with the atoms held. Those are the states that were stable in r²SCAN or might become so, and the hybrid hasn't tested any other charge. The valence-band top is the perfect cell's highest level, moved by r²SCAN's step from its k-point to the true top, and the gap of 1.2 eV is DD-RSH-CAM's by our DFT code. These values leave out spin–orbit coupling, which narrows the ground state's gap by 0.02 eV. DD-RSH-CAM's share of exact exchange falls from 100% at short range to 9% at long range, which is the inverse of the crystal's electronic permittivity, and is half way between at 0.4 Å.", "As the Fermi level rises through the gap, the defect's charge goes from 0 to −1. (0/−1) lies 0.23 eV above the valence-band top and 0.95 eV below the conduction-band bottom. No positive state was found to be stable in the gap (but no starting structure put a second hole into the first one's distortion).", "Counting from the valence-band top, the study from r²SCAN+rVV10's energies, in HSE06's gap of 1.2 eV, has (0/−1) at 0.07 eV. That puts (0/−1) 1.11 eV below HSE06's conduction-band bottom. That study's energy at a charge of 0 isn't plain r²SCAN's, whose self-interaction tends to spread a carrier. The trapped hole's energy is taken from its orbital, as calculated in the same structure without that carrier.", "At a charge of −1, it has 2 Si at 1.82 Å, where As had 2 Si at 2.35 Å. At a charge of 0, with one unpaired electron and 60% of the atoms' spin on one C, it has 2 Si at 1.88 Å, where As had 2 Si at 2.35 Å, and lies 0.3 Å off the site.", "The remaining notes are on the crystal's structure and ground state.", "At its size, the gap in r²SCAN+rVV10 is typically 20 to 40% too narrow, by our tests, and can be under half the real one."]}, "run_times": {"this_property": ["Our DFT code, r²SCAN DFPT permittivity and Born charges with their ground state (49 atoms, 3×3×3 k-mesh, further k-points of its own for the field's response): 2.4 min on 16 vCPUs (Intel Xeon).", "Our DFT code, RPA@r²SCAN dielectric matrix at one q-point with its ground state (49 atoms, 1 k-point, 5,965 empty bands, 100 eV screening cutoff): 12 min on 16 vCPUs (Intel Xeon).", "Our DFT code, DD-RSH-CAM single point (49 atoms, 4 k-points): 6.7 min on 32 vCPUs (AMD EPYC).", "Our DFT code, DD-RSH-CAM's screened stand-in single point with band energies (49 atoms, 4 k-points, bands at 1 k-point): 8.2 min on 32 vCPUs (AMD EPYC).", "Our DFT code, r²SCAN single point (49 atoms, 2×2×2 k-mesh): 42 s on 4 vCPUs (AMD EPYC).", "Our DFT code, r²SCAN single point (49 atoms, 3×3×3 k-mesh): 23 s on 16 vCPUs (AMD EPYC).", "Our DFT code, r²SCAN single point with band energies, 4 runs (49 atoms): from 41 s (3×3×3 k-mesh, bands at 4 k-points) to 87 s (2×2×2 k-mesh, bands at 30 k-points) on 16 vCPUs, summing to 4.3 min.", "Our DFT code, HSE06 single point with band energies (49 atoms, 4 k-points, bands at 1 k-point): 15 min on 32 vCPUs (Intel Xeon).", "Our DFT code, r²SCAN DFPT Γ-point phonons, permittivity and Born charges with their ground state (49 atoms, 3×3×3 k-mesh, further k-points of its own for the field's response): 40 min on 16 vCPUs (Intel Xeon).", "Our DFT code, r²SCAN DFPT Γ-point phonons with their ground state (49 atoms, 4×4×4 k-mesh): 44 min on 16 vCPUs (Intel Xeon).", "pydefect, finite-size charge corrections, 16 runs: 2 to 3 s each on 4 vCPUs (AMD EPYC), summing to 33 s.", "Its runs, timed or not, include those on the perfect crystal, and the semilocal search for the defect's structures."]}}